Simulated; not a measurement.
{"formula": "Ag3PaCl8", "space_group": "C222", "property": "spin–orbit splittings at the band edges", "method": {"name": "r²SCAN with spin–orbit coupling", "program": "dft", "known_error": "In our tests on 11 semiconductors with no atom heavier than tellurium, r²SCAN's split-off energies were typically 5% under the measured ones (in Carrier and Wei, arXiv:cond-mat/0403409), while its gaps are usually too narrow, and its spin splittings have had only one test against measurement (Sakano et al., arXiv:1205.3005)."}, "notes": ["The bands, and so the gap, were made self-consistent with spin–orbit coupling, with no atom moved.", "Coordinates of k are in the reciprocal axes of the conventional cell.", "The remaining notes are on the crystal's structure and ground state.", "Few compounds of Pa have been made, so a missing competing phase is likelier than usual.", "Where empty 5f levels set the gap, that in r²SCAN+rVV10 can be far narrower than a hybrid functional's, and we haven't tested it against measurement.", "With spin–orbit coupling a gap in r²SCAN+rVV10 is usually too narrow, so it needn't be nearer the real one than the gap without."], "caution": "The crystal's structure or ground state is in some doubt; see the notes after the results.", "values": {"r²SCAN_gap_without_the_coupling_eV": 1.31, "r²SCAN_gap_with_the_coupling_eV": 1.12, "valence_top_at": "near k = (0, 0.46, 0.5)", "conduction_bottom_at": "Γ", "valence_spin_splitting_meV": 7, "conduction_spin_splitting_meV": 0, "conduction_spin_splitting_coefficient_α_eV_Å": "under 0.05"}, "structure": {"cell": {"a": 9.519, "b": 8.45, "c": 7.925}, "sites": [["Ag", "2a", 0, 0, 0], ["Ag", "4k", 0.25, 0.25, 0.9576], ["Pa", "2d", 0, 0, 0.5], ["Cl", "4g", 0, 0.3026, 0], ["Cl", "4h", 0, 0.2948, 0.5], ["Cl", "8l", 0.2002, -0.0033, 0.7235]], "relaxed_in": "r²SCAN+rVV10", "starting_structure": "a calculated one from the Alexandria database"}, "ground_state": {"method": "r²SCAN+rVV10", "program": "dft", "energy_above_hull_meV_per_atom": 54, "magnetic_order": "none"}, "notes_on_the_results": {"notes": ["Without the coupling, neither edge is a threefold level that lies clear of the other bands, so no split-off energy is given.", "Spins at the valence edge: the band's two branches lie 6.9 meV apart. The edge is a valley away from the k-points at which time reversal makes them meet, so it has no linear coefficient.", "Spins at the conduction edge: the band's two branches lie within 1 meV of each other. Near Γ they have no splitting that is linear in k, or one with a coefficient under 0.05 eV Å. The fit gives about 0.009, which is too small to be resolved here.", "The remaining notes are on the crystal's structure and ground state.", "The crystal's relaxation moved far from the starting structure."]}, "run_times": {"this_property": ["r²SCAN single point, 2 runs (12 atoms): 13 s (32 k-points) and 33 s (128 k-points) on 4 vCPUs (Intel Xeon).", "r²SCAN single point with band energies (12 atoms, 32 k-points, bands at 57 k-points): 11 s on 16 vCPUs (Intel Xeon).", "r²SCAN single point with band energies, 2 runs (12 atoms, 32 k-points): 27 s (bands at 33 k-points) and 27 s (bands at 26 k-points) on 4 vCPUs (Intel Xeon).", "r²SCAN+SOC single point with band energies (12 atoms, 32 k-points, with a search for the band edges over many further k-points): 67 s on 16 vCPUs (Intel Xeon).", "Together these used 27 vCPU-minutes."]}}